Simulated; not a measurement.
{"series": "A free film of non-polar orthorhombic (Pbcn) HfO2 with (100) faces, 6 layers of cations thick, at its crystal's own lattice, with n × (H2O taken up) on each face of the cell", "what_changes": "the number n", "about": "These values are gathered from the members' own records, and the series may have further members that aren't given here. A pair of members is compared in the methods that have both. The methods disagree on it if two put it in opposite orders, each by more than any stated margin, and it's otherwise too close to tell if one is within that margin. Signs are counted likewise. A percentage is null where the mean size is within the margin. Agreement between methods doesn't show that they're right.", "quantities": [{"quantity": "the mean surface energy of its two faces, against free H2O at 0 K, in J/m²", "methods_and_checks": ["Single points, in VASP unless another code is named, on r²SCAN+rVV10 structures that the learned potential PET-MAD searched, at 0 K with static nuclei. One-shot HSE06 is HSE06's energy and levels on r²SCAN+rVV10's orbitals, without self-consistency. r²SCAN+rVV10's adsorption energies of water, with no vibrations, against 10 heats measured on oxides' powders: 39% off on average (our mark is 25%), and 10 are too large in size; the changes between them are 59% off (mark 50%), and 26 of 33 go the right way. This missed our marks. r²SCAN+rVV10's adsorption energies of water and ammonia, with no vibrations, against 6 from thermal desorption off single faces of TiO2 and MgO: 24% off on average (our mark is 25%), and 5 are too large in size; the changes between them are 40% off (mark 50%), and 6 of 6 go the right way. This met our marks. r²SCAN+rVV10's surface energies with water, against 7 measured on powders: 62% off on average (our mark is 25%), and 0 are too large in size; the changes between them are 92% off (mark 50%), and 13 of 17 go the right way. This missed our marks. A search with twice the effort, from another seed, found a lower form, by over 0.02 J/m², in 3 of 34 films with an ending or moved ions that keep their phase. The largest gain was 0.09 J/m², or 8% of their mean surface energy. The records give the forms so found, but a film with no such start may have missed as much."], "members": [{"member": "n = 1", "note": "It was cut through a plane of cations, which left at least one face grooved or stepped, with its outer plane only partly filled. Its layers here are equal groups of cations in order of their heights as cut, and one may span two planes. It lies on another cut of the crystal than the one that breaks the fewest bonds, on which it ended higher or left its phase. Like films may lie on either cut, and a difference between them can be mainly due to that. The bare film that its change counts from lies on another cut of the crystal, so that change includes rearranging the film from one cut to the other. The bare film that its change counts from is only metastable, 0.37 J/m² over one that has left the phase, in r²SCAN+rVV10.", "r²SCAN+rVV10": 0.959, "r²SCAN": 0.784, "PBEsol": 0.66, "LDA": 0.702, "one-shot HSE06": 0.688, "HSE06": 0.683}, {"member": "n = 2", "note": "The bare film that its change counts from is only metastable, 0.37 J/m² over one that has left the phase, in r²SCAN+rVV10.", "r²SCAN+rVV10": -0.027, "r²SCAN": -0.08, "PBEsol": -0.123, "LDA": -0.377, "one-shot HSE06": -0.004, "HSE06": -0.01}], "agreement": {"margin": 0.02, "all methods": {"on_each_member's_sign": {"agree": 1, "disagree": 0, "too_close_to_tell": 1}, "on_each_pair's_order": {"agree": 1, "disagree": 0}}, "r²SCAN against r²SCAN+rVV10": {"on_each_member's_sign": {"agree": 2, "disagree": 0}, "on_each_pair's_order": {"agree": 1, "disagree": 0}, "mean_difference": -0.114, "mean_absolute_difference_as_percent_of_the_mean_size": 23.1, "mean_absolute_difference_in_changes_between_members_as_percent_of_their_mean_size": 12.4}, "PBEsol against r²SCAN+rVV10": {"on_each_member's_sign": {"agree": 2, "disagree": 0}, "on_each_pair's_order": {"agree": 1, "disagree": 0}, "mean_difference": -0.197, "mean_absolute_difference_as_percent_of_the_mean_size": 40.1, "mean_absolute_difference_in_changes_between_members_as_percent_of_their_mean_size": 20.6}, "LDA against r²SCAN+rVV10": {"on_each_member's_sign": {"agree": 2, "disagree": 0}, "on_each_pair's_order": {"agree": 1, "disagree": 0}, "mean_difference": -0.303, "mean_absolute_difference_as_percent_of_the_mean_size": 61.6, "mean_absolute_difference_in_changes_between_members_as_percent_of_their_mean_size": 9.4}, "one-shot HSE06 against r²SCAN+rVV10": {"on_each_member's_sign": {"agree": 1, "disagree": 0, "too_close_to_tell": 1}, "on_each_pair's_order": {"agree": 1, "disagree": 0}, "mean_difference": -0.124, "mean_absolute_difference_as_percent_of_the_mean_size": 29.8, "mean_absolute_difference_in_changes_between_members_as_percent_of_their_mean_size": 29.8}, "HSE06 against r²SCAN+rVV10": {"on_each_member's_sign": {"agree": 1, "disagree": 0, "too_close_to_tell": 1}, "on_each_pair's_order": {"agree": 1, "disagree": 0}, "mean_difference": -0.129, "mean_absolute_difference_as_percent_of_the_mean_size": 29.7, "mean_absolute_difference_in_changes_between_members_as_percent_of_their_mean_size": 29.7}}}, {"quantity": "the film's energy over the compound's usual crystal, against free H2O at 0 K, in meV per cation", "methods_and_checks": ["Single points, in VASP unless another code is named, on r²SCAN+rVV10 structures that the learned potential PET-MAD searched, at 0 K with static nuclei. One-shot HSE06 is HSE06's energy and levels on r²SCAN+rVV10's orbitals, without self-consistency. r²SCAN+rVV10's adsorption energies of water, with no vibrations, against 10 heats measured on oxides' powders: 39% off on average (our mark is 25%), and 10 are too large in size; the changes between them are 59% off (mark 50%), and 26 of 33 go the right way. This missed our marks. r²SCAN+rVV10's adsorption energies of water and ammonia, with no vibrations, against 6 from thermal desorption off single faces of TiO2 and MgO: 24% off on average (our mark is 25%), and 5 are too large in size; the changes between them are 40% off (mark 50%), and 6 of 6 go the right way. This met our marks. r²SCAN+rVV10's surface energies with water, against 7 measured on powders: 62% off on average (our mark is 25%), and 0 are too large in size; the changes between them are 92% off (mark 50%), and 13 of 17 go the right way. This missed our marks. A search with twice the effort, from another seed, found a lower form, by over 0.02 J/m², in 3 of 34 films with an ending or moved ions that keep their phase. The largest gain was 0.09 J/m², or 8% of their mean surface energy. The records give the forms so found, but a film with no such start may have missed as much."], "members": [{"member": "n = 1", "note": "It was cut through a plane of cations, which left at least one face grooved or stepped, with its outer plane only partly filled. Its layers here are equal groups of cations in order of their heights as cut, and one may span two planes. It lies on another cut of the crystal than the one that breaks the fewest bonds, on which it ended higher or left its phase. Like films may lie on either cut, and a difference between them can be mainly due to that. The bare film that its change counts from lies on another cut of the crystal, so that change includes rearranging the film from one cut to the other. The bare film that its change counts from is only metastable, 0.37 J/m² over one that has left the phase, in r²SCAN+rVV10.", "r²SCAN+rVV10": 416.6, "r²SCAN": 334.9, "PBEsol": 337.0, "LDA": 401.8, "one-shot HSE06": 277.9, "HSE06": 276.5}, {"member": "n = 2", "note": "The bare film that its change counts from is only metastable, 0.37 J/m² over one that has left the phase, in r²SCAN+rVV10.", "r²SCAN+rVV10": 112.0, "r²SCAN": 68.0, "PBEsol": 95.3, "LDA": 68.2, "one-shot HSE06": 64.3, "HSE06": 62.5}], "agreement": {"margin": 3.0, "all methods": {"on_each_member's_sign": {"agree": 2, "disagree": 0}, "on_each_pair's_order": {"agree": 1, "disagree": 0}}, "r²SCAN against r²SCAN+rVV10": {"on_each_member's_sign": {"agree": 2, "disagree": 0}, "on_each_pair's_order": {"agree": 1, "disagree": 0}, "mean_difference": -62.9, "mean_absolute_difference_as_percent_of_the_mean_size": 23.8, "mean_absolute_difference_in_changes_between_members_as_percent_of_their_mean_size": 12.4}, "PBEsol against r²SCAN+rVV10": {"on_each_member's_sign": {"agree": 2, "disagree": 0}, "on_each_pair's_order": {"agree": 1, "disagree": 0}, "mean_difference": -48.2, "mean_absolute_difference_as_percent_of_the_mean_size": 18.2, "mean_absolute_difference_in_changes_between_members_as_percent_of_their_mean_size": 20.7}, "LDA against r²SCAN+rVV10": {"on_each_member's_sign": {"agree": 2, "disagree": 0}, "on_each_pair's_order": {"agree": 1, "disagree": 0}, "mean_difference": -29.3, "mean_absolute_difference_as_percent_of_the_mean_size": 11.1, "mean_absolute_difference_in_changes_between_members_as_percent_of_their_mean_size": 9.5}, "one-shot HSE06 against r²SCAN+rVV10": {"on_each_member's_sign": {"agree": 2, "disagree": 0}, "on_each_pair's_order": {"agree": 1, "disagree": 0}, "mean_difference": -93.2, "mean_absolute_difference_as_percent_of_the_mean_size": 35.3, "mean_absolute_difference_in_changes_between_members_as_percent_of_their_mean_size": 29.9}, "HSE06 against r²SCAN+rVV10": {"on_each_member's_sign": {"agree": 2, "disagree": 0}, "on_each_pair's_order": {"agree": 1, "disagree": 0}, "mean_difference": -94.8, "mean_absolute_difference_as_percent_of_the_mean_size": 35.9, "mean_absolute_difference_in_changes_between_members_as_percent_of_their_mean_size": 29.7}}}, {"quantity": "the film's gap, in eV", "methods_and_checks": ["Single points, in VASP unless another code is named, on r²SCAN+rVV10 structures that the learned potential PET-MAD searched, at 0 K with static nuclei. One-shot HSE06 is HSE06's energy and levels on r²SCAN+rVV10's orbitals, without self-consistency. The crystals' ionisation energies in HSE06, one-shot or self-consistent, against 9 from photoemission on oxides and GaN: 7% off on average (our mark is 10%), and 3 are too large in size; the changes between them are 71% off (mark 50%), and 24 of 27 go the right way. This missed our marks. A search with twice the effort, from another seed, found a lower form, by over 0.02 J/m², in 3 of 34 films with an ending or moved ions that keep their phase. The largest gain was 0.09 J/m², or 8% of their mean surface energy. The records give the forms so found, but a film with no such start may have missed as much. With hydrogen on the faces, the levels depend on which of several nearly tied arrangements is lowest. In 33 of our first 94 watered films with several forms, those within 0.1 eV of each other differed by over 0.5 eV in the vacuum's step, and by up to 1.9 eV, or 30% of an ionisation energy. One-shot gaps are wider than self-consistent ones by 10% in TiO2, 32% in CeO2, and within 5% of them in our other compounds that had both."], "members": [{"member": "n = 1", "note": "It was cut through a plane of cations, which left at least one face grooved or stepped, with its outer plane only partly filled. Its layers here are equal groups of cations in order of their heights as cut, and one may span two planes. It lies on another cut of the crystal than the one that breaks the fewest bonds, on which it ended higher or left its phase. Like films may lie on either cut, and a difference between them can be mainly due to that. The bare film that its change counts from lies on another cut of the crystal, so that change includes rearranging the film from one cut to the other. The bare film that its change counts from is only metastable, 0.37 J/m² over one that has left the phase, in r²SCAN+rVV10.", "r²SCAN+rVV10": 5.37, "one-shot HSE06": 6.61, "HSE06": 6.49}, {"member": "n = 2", "note": "The bare film that its change counts from is only metastable, 0.37 J/m² over one that has left the phase, in r²SCAN+rVV10.", "r²SCAN+rVV10": 5.53, "one-shot HSE06": 6.77, "HSE06": 6.66}], "agreement": {"margin": 0.05, "all methods": {"on_each_member's_sign": {"agree": 2, "disagree": 0}, "on_each_pair's_order": {"agree": 1, "disagree": 0}}, "one-shot HSE06 against r²SCAN+rVV10": {"on_each_member's_sign": {"agree": 2, "disagree": 0}, "on_each_pair's_order": {"agree": 1, "disagree": 0}, "mean_difference": 1.24, "mean_absolute_difference_as_percent_of_the_mean_size": 22.8, "mean_absolute_difference_in_changes_between_members_as_percent_of_their_mean_size": 0.0}, "HSE06 against r²SCAN+rVV10": {"on_each_member's_sign": {"agree": 2, "disagree": 0}, "on_each_pair's_order": {"agree": 1, "disagree": 0}, "mean_difference": 1.12, "mean_absolute_difference_as_percent_of_the_mean_size": 20.6, "mean_absolute_difference_in_changes_between_members_as_percent_of_their_mean_size": 6.2}}}, {"quantity": "the crystal's ionisation energy through the film's faces, as their mean, in eV", "methods_and_checks": ["Single points, in VASP unless another code is named, on r²SCAN+rVV10 structures that the learned potential PET-MAD searched, at 0 K with static nuclei. One-shot HSE06 is HSE06's energy and levels on r²SCAN+rVV10's orbitals, without self-consistency. The crystals' ionisation energies in HSE06, one-shot or self-consistent, against 9 from photoemission on oxides and GaN: 7% off on average (our mark is 10%), and 3 are too large in size; the changes between them are 71% off (mark 50%), and 24 of 27 go the right way. This missed our marks. A search with twice the effort, from another seed, found a lower form, by over 0.02 J/m², in 3 of 34 films with an ending or moved ions that keep their phase. The largest gain was 0.09 J/m², or 8% of their mean surface energy. The records give the forms so found, but a film with no such start may have missed as much. With hydrogen on the faces, the levels depend on which of several nearly tied arrangements is lowest. In 33 of our first 94 watered films with several forms, those within 0.1 eV of each other differed by over 0.5 eV in the vacuum's step, and by up to 1.9 eV, or 30% of an ionisation energy. One-shot gaps are wider than self-consistent ones by 10% in TiO2, 32% in CeO2, and within 5% of them in our other compounds that had both."], "members": [{"member": "n = 1", "note": "It was cut through a plane of cations, which left at least one face grooved or stepped, with its outer plane only partly filled. Its layers here are equal groups of cations in order of their heights as cut, and one may span two planes. It lies on another cut of the crystal than the one that breaks the fewest bonds, on which it ended higher or left its phase. Like films may lie on either cut, and a difference between them can be mainly due to that. The bare film that its change counts from lies on another cut of the crystal, so that change includes rearranging the film from one cut to the other. The bare film that its change counts from is only metastable, 0.37 J/m² over one that has left the phase, in r²SCAN+rVV10.", "r²SCAN+rVV10": 6.75, "one-shot HSE06": 7.49, "HSE06": 7.53}, {"member": "n = 2", "note": "The bare film that its change counts from is only metastable, 0.37 J/m² over one that has left the phase, in r²SCAN+rVV10.", "r²SCAN+rVV10": 7.56, "one-shot HSE06": 8.3, "HSE06": 8.33}], "agreement": {"margin": 0.05, "all methods": {"on_each_member's_sign": {"agree": 2, "disagree": 0}, "on_each_pair's_order": {"agree": 1, "disagree": 0}}, "one-shot HSE06 against r²SCAN+rVV10": {"on_each_member's_sign": {"agree": 2, "disagree": 0}, "on_each_pair's_order": {"agree": 1, "disagree": 0}, "mean_difference": 0.74, "mean_absolute_difference_as_percent_of_the_mean_size": 10.3, "mean_absolute_difference_in_changes_between_members_as_percent_of_their_mean_size": 0.0}, "HSE06 against r²SCAN+rVV10": {"on_each_member's_sign": {"agree": 2, "disagree": 0}, "on_each_pair's_order": {"agree": 1, "disagree": 0}, "mean_difference": 0.775, "mean_absolute_difference_as_percent_of_the_mean_size": 10.8, "mean_absolute_difference_in_changes_between_members_as_percent_of_their_mean_size": 1.2}}}, {"quantity": "the energy of the change from the bare film, against free H2O at 0 K, in eV for each (H2O taken up)", "methods_and_checks": ["Single points, in VASP unless another code is named, on r²SCAN+rVV10 structures that the learned potential PET-MAD searched, at 0 K with static nuclei. One-shot HSE06 is HSE06's energy and levels on r²SCAN+rVV10's orbitals, without self-consistency. r²SCAN+rVV10's adsorption energies of water, with no vibrations, against 10 heats measured on oxides' powders: 39% off on average (our mark is 25%), and 10 are too large in size; the changes between them are 59% off (mark 50%), and 26 of 33 go the right way. This missed our marks. r²SCAN+rVV10's adsorption energies of water and ammonia, with no vibrations, against 6 from thermal desorption off single faces of TiO2 and MgO: 24% off on average (our mark is 25%), and 5 are too large in size; the changes between them are 40% off (mark 50%), and 6 of 6 go the right way. This met our marks. r²SCAN+rVV10's surface energies with water, against 7 measured on powders: 62% off on average (our mark is 25%), and 0 are too large in size; the changes between them are 92% off (mark 50%), and 13 of 17 go the right way. This missed our marks. A search with twice the effort, from another seed, found a lower form, by over 0.02 J/m², in 3 of 34 films with an ending or moved ions that keep their phase. The largest gain was 0.09 J/m², or 8% of their mean surface energy. The records give the forms so found, but a film with no such start may have missed as much."], "members": [{"member": "n = 1", "note": "It was cut through a plane of cations, which left at least one face grooved or stepped, with its outer plane only partly filled. Its layers here are equal groups of cations in order of their heights as cut, and one may span two planes. It lies on another cut of the crystal than the one that breaks the fewest bonds, on which it ended higher or left its phase. Like films may lie on either cut, and a difference between them can be mainly due to that. The bare film that its change counts from lies on another cut of the crystal, so that change includes rearranging the film from one cut to the other. The bare film that its change counts from is only metastable, 0.37 J/m² over one that has left the phase, in r²SCAN+rVV10.", "r²SCAN+rVV10": -2.574, "r²SCAN": -2.47, "PBEsol": -2.357, "LDA": -2.64, "one-shot HSE06": -2.338, "HSE06": -2.332}, {"member": "n = 2", "note": "The bare film that its change counts from is only metastable, 0.37 J/m² over one that has left the phase, in r²SCAN+rVV10.", "r²SCAN+rVV10": -2.201, "r²SCAN": -2.036, "PBEsol": -1.904, "LDA": -2.32, "one-shot HSE06": -1.81, "HSE06": -1.808}], "agreement": {"margin": 0.03, "all methods": {"on_each_member's_sign": {"agree": 2, "disagree": 0}, "on_each_pair's_order": {"agree": 1, "disagree": 0}}, "r²SCAN against r²SCAN+rVV10": {"on_each_member's_sign": {"agree": 2, "disagree": 0}, "on_each_pair's_order": {"agree": 1, "disagree": 0}, "mean_difference": 0.134, "mean_absolute_difference_as_percent_of_the_mean_size": 5.6, "mean_absolute_difference_in_changes_between_members_as_percent_of_their_mean_size": 16.4}, "PBEsol against r²SCAN+rVV10": {"on_each_member's_sign": {"agree": 2, "disagree": 0}, "on_each_pair's_order": {"agree": 1, "disagree": 0}, "mean_difference": 0.257, "mean_absolute_difference_as_percent_of_the_mean_size": 10.8, "mean_absolute_difference_in_changes_between_members_as_percent_of_their_mean_size": 21.4}, "LDA against r²SCAN+rVV10": {"on_each_member's_sign": {"agree": 2, "disagree": 0}, "on_each_pair's_order": {"agree": 1, "disagree": 0}, "mean_difference": -0.0925, "mean_absolute_difference_as_percent_of_the_mean_size": 3.9, "mean_absolute_difference_in_changes_between_members_as_percent_of_their_mean_size": 14.2}, "one-shot HSE06 against r²SCAN+rVV10": {"on_each_member's_sign": {"agree": 2, "disagree": 0}, "on_each_pair's_order": {"agree": 1, "disagree": 0}, "mean_difference": 0.313, "mean_absolute_difference_as_percent_of_the_mean_size": 13.1, "mean_absolute_difference_in_changes_between_members_as_percent_of_their_mean_size": 41.6}, "HSE06 against r²SCAN+rVV10": {"on_each_member's_sign": {"agree": 2, "disagree": 0}, "on_each_pair's_order": {"agree": 1, "disagree": 0}, "mean_difference": 0.318, "mean_absolute_difference_as_percent_of_the_mean_size": 13.3, "mean_absolute_difference_in_changes_between_members_as_percent_of_their_mean_size": 40.5}}}, {"quantity": "the mean surface stress, in N/m", "methods_and_checks": ["Single points, in VASP unless another code is named, on r²SCAN+rVV10 structures that the learned potential PET-MAD searched, at 0 K with static nuclei. One-shot HSE06 is HSE06's energy and levels on r²SCAN+rVV10's orbitals, without self-consistency. It hasn't been checked against measurements. A search with twice the effort, from another seed, found a lower form, by over 0.02 J/m², in 3 of 34 films with an ending or moved ions that keep their phase. The largest gain was 0.09 J/m², or 8% of their mean surface energy. The records give the forms so found, but a film with no such start may have missed as much."], "members": [{"member": "n = 1", "note": "It was cut through a plane of cations, which left at least one face grooved or stepped, with its outer plane only partly filled. Its layers here are equal groups of cations in order of their heights as cut, and one may span two planes. It lies on another cut of the crystal than the one that breaks the fewest bonds, on which it ended higher or left its phase. Like films may lie on either cut, and a difference between them can be mainly due to that. The bare film that its change counts from lies on another cut of the crystal, so that change includes rearranging the film from one cut to the other. The bare film that its change counts from is only metastable, 0.37 J/m² over one that has left the phase, in r²SCAN+rVV10.", "r²SCAN+rVV10": -0.35}, {"member": "n = 2", "note": "The bare film that its change counts from is only metastable, 0.37 J/m² over one that has left the phase, in r²SCAN+rVV10.", "r²SCAN+rVV10": -0.97}]}]}